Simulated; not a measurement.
{"formula": "YAl3(BO3)4", "space_group": "R32", "property": "relaxed structure and ground state", "method": {"name": "vdW-DF-cx", "program": "VASP 6.6.1", "in_general": "The crystal is relaxed with density functional theory in VASP, a plane-wave PAW code, using vdW-DF-cx, a nonlocal van der Waals functional, with spin. DFT starts from a learned potential's guess (PET-MAD or PET-OMat) where that lies near the starting structure, and from the starting structure too where the guess goes far. A few collinear magnetic orders are tried wherever a moment survives, and the relaxation keeps the starting symmetry unless such an order lowers it. All this is at 0 K, for perfectly ordered crystals, without zero-point energy, spin–orbit coupling or a Hubbard U. VASP gives the energies, forces and stresses, and our own optimiser moves the atoms and the cell, with the stress corrected for the finite cutoff."}, "values": {"volume_Å3_per_atom": 9.06, "density_g_per_cm3": 3.71, "formation_energy_eV_per_atom": -2.954, "band_gap_eV": 5.46, "least_direct_gap_eV": 5.53, "magnetic_order": "none"}, "structure": {"cell": {"a": 9.328, "c": 7.218}, "sites": [["Y", "3a", 0, 0, 0], ["Al", "9d", 0.4445, 0, 0], ["B", "3b", 0, 0, 0.5], ["B", "9e", 0.5567, 0, 0.5], ["O", "9e", 0.1489, 0, 0.5], ["O", "9e", 0.4082, 0, 0.5], ["O", "18f", 0.033, 0.8167, 0.1873]], "relaxed_in": "vdW-DF-cx", "starting_structure": "a calculated one from the Materials Project", "before_relaxation": {"space_group": "R32", "cell": {"a": 9.365, "c": 7.312}, "sites": [["Y", "3a", 0, 0, 0], ["Al", "9d", 0.4448, 0, 0], ["B", "3b", 0, 0, 0.5], ["B", "9e", 0.5565, 0, 0.5], ["O", "9e", 0.1486, 0, 0.5], ["O", "9e", 0.4082, 0, 0.5], ["O", "18f", 0.0324, 0.8159, 0.1882]]}}, "notes_on_the_results": {"notes": ["Relaxed YAl₃(BO₃)₄: space group R32, 20 atoms in the primitive cell, 9.06 Å³ per atom, 3.71 g/cm³", "Neighbours: Y has 6 O at 2.32 Å [distorted YO₆ trigonal prism; 6 more O at 3.07 Å]. Al has 6 O (2 at 1.87, 2 at 1.92 and 2 at 1.93 Å) [AlO₆ octahedron, angles 78 to 99°]. B1 and B2 have 3 O at 1.38 to 1.39 Å. O1 and O2 have 1 B at 1.39 Å and 2 Al at 1.92 to 1.93 Å. O3 has 1 B at 1.38 Å, 1 Al at 1.87 Å (B–O–Al 133°) and 1 Y at 2.32 Å. The shortest Al–Al distance is 3.00 Å and Y–Al 3.65 Å.", "Formation energy: −2.954 eV per atom, from hcp Y (space group P6_3/mmc), fcc Al (space group Fm-3m), α-rhombohedral B (space group R-3m) and O₂ molecules.", "Magnetism: no moments survive from a start with parallel spins.", "Band gap (vdW-DF-cx): 5.46 eV, indirect, from the zone-boundary point k = (0, 1, 0.5) to a point near k = (0.03, 0, 0.58). The least direct gap is 5.53 eV, at a point near k = (0.14, 0, 0.57). Here k is in the reciprocal axes of the conventional cell."]}, "run_times": {"this_calculation": ["VASP, vdW-DF-cx single point, 2 runs (20 atoms): 33 s (5×5×5 k-mesh) and 2.1 min (3×3×3 k-mesh, spin-polarised, light settings) on 32 vCPUs.", "The learned potential PET-OMat, finite-difference Hessian to precondition DFT's relaxation (20 atoms): 11 s on 4 vCPUs (Intel Xeon).", "VASP, vdW-DF-cx relaxation (20 atoms, 3×3×3 k-mesh, 3 steps): 63 s on 32 vCPUs (Intel Xeon).", "VASP, vdW-DF-cx single point with band energies (20 atoms, 4×4×4 k-mesh, bands at 122 k-points): 3.3 min on 32 vCPUs (Intel Xeon).", "Together these used 3.7 vCPU-hours."]}}